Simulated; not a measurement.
{"material": "amorphous Hf₀.₉La₀.₁O₁.₉₅ on Si", "family": "amorphous insulators on silicon, germanium and other cubic channels", "design": {"channel": "Si", "host": "Hf", "guest": "La", "share": 0.1, "nitrogen": 0}, "what": "one periodic stack of amorphous Hf₀.₉La₀.₁O₁.₉₅ and Si(001), with two interfaces", "formula": "Hf33La4O88Si88", "method": "A stack is periodic, with two abrupt interfaces on Si(001), and has no native oxide, interlayer, hydrogen or fixed charge. The insulator has just enough extra anions to take the electrons of the faces' cut bonds. The insulator was melted and quenched between the faces by the learned potential PET-MAD, with every mass set to 25 u, under restraints that keep the channel whole, its back bonds free of anions, the anions apart and the film unpolarised. Then r²SCAN relaxed it for up to about eight steps at one k-point, with the channel's inner planes held, and lined up the two sides by the potentials at their atoms. The insulator's edges are medians over 6 cells of the glass alone, which PET-MAD quenched and r²SCAN relaxed. They are from PBE0 with 1/ε∞ of exact exchange, in one snapshot of PET-MAD's zero-point and 300 K vibrations. The channel's edges are HSE06's at r²SCAN's lattice, with the valence edge raised as spin–orbit coupling raises r²SCAN's. The code is our DFT code, but for the channel's lattice and spin–orbit shift and the glass's ε∞, which are VASP's.", "check_against_measurements": {"summary": "This method failed its check, against internal photoemission from one group on 12 channels and photoemission from seven groups on silicon. Between channels, a change in the insulator's conduction edge over the channel's valence edge was 0.68 eV off (root mean square), where 0.5 was allowed and predicting no change gives 0.70. A change of insulator was 0.69 eV off for electrons, against 0.64, and 0.87 for holes, against 0.92. Without silica, both were about twice as far off as predicting no change. Against internal photoemission, the conduction edges of insulators other than silica lay 0.5 eV too low on silicon, on average, and 0.5 eV too high on germanium. Barriers for holes were 0.7 eV too high on average, and Al₂O₃'s and HfO₂'s on silicon 0.9 to 2.3 eV too high. Nine of the alloy channels weren't compared, SiGe among them. The channel's gap, which the barrier for electrons subtracts, is unchecked, as are the density, the permittivity and the bonds.", "properties": {}}, "caveats": ["The potential feels no long-range field, and it sets where the ions near the interface end up, and so the interface's dipole. Melting eight pairs again in r²SCAN moved their mean barriers by up to 0.7 eV, and the standard errors leave that out.", "A stack has a gap if r²SCAN gives it over 0.3 eV at its one k-point. The others are averaged in, and the mean is unsound if they are the majority.", "By our own rule, a cell is partly crystallised if its cations' strongest Bragg peak is over half a perfect crystal's. Glassy ones have 0.15 to 0.4 of it, and some lie between.", "The hybrid's gaps of these glasses can miss those of real films by about 2 eV either way. Silica's is 9.9 eV against a measured 8.9 (Afanas'ev and Stesmans, 2000)."], "against_photoemission": "This very pair wasn't compared. In the check's HfO₂ on Si, the insulator's conduction edge over the channel's valence edge is 0.65 eV below the median of 3 series of measurements (whose values span 0.1 eV), and the barrier for holes is 1.12 eV above the median of 6 series of measurements (whose values span 0.6 eV). In the check's Hf₀.₉Si₀.₁O₂ on Si, the insulator's conduction edge over the channel's valence edge is 0.25 eV below one group's measured value, and the barrier for holes is 0.63 eV above one group's measured value. This design may miss by another amount.", "this_stack": {"electron_barrier_ev": 1.371, "hole_barrier_ev": 3.588, "r2scan_gap_at_one_k_point_ev": 1.173}, "mean_of_all_stacks": {"electron_barrier_ev": 1.667, "hole_barrier_ev": 3.292, "percent_with_a_gap": 100.0}, "partly_crystallised": false, "strongest_bragg_peak_of_the_cations": 0.265, "mean_atom_of_the_channel_faces": {"bonds_to_insulator_anions": 2.0, "bonds_to_insulator_cations": 0.0, "bonds_along_the_face": 0.0, "share_with_under_four_bonds": 0.0}, "largest_force_left_ev_angstrom": 0.078, "quench_ps": 13.8, "structure_from_learned_potential": {"lattice_angstrom": [[10.88, 0.0, 0.0], [0.0, 10.88, 0.0], [0.0, 0.0, 29.892]], "sites_fractional": [["Si", 0.9719, 0.9773, 0.4513], ["Si", 0.2534, 0.2839, 0.4629], ["Si", 0.0275, 0.5254, 0.4523], ["Si", 0.2312, 0.7362, 0.4495], ["Si", 0.5463, 0.0347, 0.4677], ["Si", 0.7563, 0.2343, 0.45], ["Si", 0.4807, 0.4706, 0.4594], ["Si", 0.7569, 0.7785, 0.4567], ["Si", 0.1285, 0.3787, 0.4082], ["Si", 0.3747, 0.128, 0.4222], ["Si", 0.1204, 0.8759, 0.407], ["Si", 0.3814, 0.6211, 0.4115], ["Si", 0.6261, 0.3731, 0.4114], ["Si", 0.8776, 0.1188, 0.4032], ["Si", 0.6216, 0.8872, 0.4116], ["Si", 0.8688, 0.629, 0.413], ["Si", 0.0037, 0.252, 0.3633], ["Si", 0.2553, 0.0058, 0.3678], ["Si", 0.9954, 0.7476, 0.3638], ["Si", 0.2547, 0.5031, 0.3635], ["Si", 0.4967, 0.2458, 0.3676], ["Si", 0.7462, 0.9976, 0.3618], ["Si", 0.5012, 0.7526, 0.3662], ["Si", 0.749, 0.501, 0.3658], ["Si", 0.125, 0.125, 0.3185], ["Si", 0.375, 0.375, 0.3185], ["Si", 0.125, 0.625, 0.3185], ["Si", 0.375, 0.875, 0.3185], ["Si", 0.625, 0.125, 0.3185], ["Si", 0.875, 0.375, 0.3185], ["Si", 0.625, 0.625, 0.3185], ["Si", 0.875, 0.875, 0.3185], ["Si", 0.0, 0.0, 0.273], ["Si", 0.25, 0.25, 0.273], ["Si", 0.0, 0.5, 0.273], ["Si", 0.25, 0.75, 0.273], ["Si", 0.5, 0.0, 0.273], ["Si", 0.75, 0.25, 0.273], ["Si", 0.5, 0.5, 0.273], ["Si", 0.75, 0.75, 0.273], ["Si", 0.125, 0.375, 0.2275], ["Si", 0.375, 0.125, 0.2275], ["Si", 0.125, 0.875, 0.2275], ["Si", 0.375, 0.625, 0.2275], ["Si", 0.625, 0.375, 0.2275], ["Si", 0.875, 0.125, 0.2275], ["Si", 0.625, 0.875, 0.2275], ["Si", 0.875, 0.625, 0.2275], ["Si", 0.0, 0.25, 0.182], ["Si", 0.25, 0.0, 0.182], ["Si", 0.0, 0.75, 0.182], ["Si", 0.25, 0.5, 0.182], ["Si", 0.5, 0.25, 0.182], ["Si", 0.75, 0.0, 0.182], ["Si", 0.5, 0.75, 0.182], ["Si", 0.75, 0.5, 0.182], ["Si", 0.125, 0.125, 0.1365], ["Si", 0.375, 0.375, 0.1365], ["Si", 0.125, 0.625, 0.1365], ["Si", 0.375, 0.875, 0.1365], ["Si", 0.625, 0.125, 0.1365], ["Si", 0.875, 0.375, 0.1365], ["Si", 0.625, 0.625, 0.1365], ["Si", 0.875, 0.875, 0.1365], ["Si", 0.9985, 0.9981, 0.0905], ["Si", 0.2534, 0.252, 0.0914], ["Si", 0.9992, 0.4994, 0.0901], ["Si", 0.2528, 0.7509, 0.0905], ["Si", 0.5036, 0.9948, 0.0908], ["Si", 0.7533, 0.2507, 0.0889], ["Si", 0.4988, 0.4999, 0.0888], ["Si", 0.7526, 0.7515, 0.0902], ["Si", 0.132, 0.3788, 0.0454], ["Si", 0.3816, 0.1255, 0.0476], ["Si", 0.1222, 0.8708, 0.0456], ["Si", 0.3796, 0.6333, 0.0425], ["Si", 0.6279, 0.3768, 0.0423], ["Si", 0.8831, 0.1261, 0.0425], ["Si", 0.6276, 0.8718, 0.0428], ["Si", 0.8804, 0.6312, 0.0441], ["Si", 0.0401, 0.2282, 0.9995], ["Si", 0.2353, 0.017, 0.0067], ["Si", 0.0246, 0.7306, 0.9944], ["Si", 0.2349, 0.5254, 0.9996], ["Si", 0.5245, 0.2231, 0.9994], ["Si", 0.738, 0.0147, 0.9993], ["Si", 0.5282, 0.7291, 0.9931], ["Si", 0.7389, 0.5252, 0.9995], ["Hf", 0.3913, 0.3764, 0.9078], ["Hf", 0.1136, 0.7993, 0.77], ["O", 0.3148, 0.2127, 0.7838], ["O", 0.1957, 0.0647, 0.6582], ["O", 0.7846, 0.7328, 0.8777], ["O", 0.8193, 0.9297, 0.5653], ["O", 0.9702, 0.0518, 0.9003], ["O", 0.3969, 0.006, 0.772], ["O", 0.4836, 0.7809, 0.9448], ["O", 0.6228, 0.4933, 0.5955], ["Hf", 0.7533, 0.3638, 0.7188], ["Hf", 0.8879, 0.8876, 0.8991], ["O", 0.9162, 0.5075, 0.8521], ["O", 0.4858, 0.6769, 0.8386], ["O", 0.6583, 0.1906, 0.7367], ["O", 0.5434, 0.4093, 0.8775], ["O", 0.9116, 0.4863, 0.7251], ["O", 0.1233, 0.6182, 0.9815], ["O", 0.8568, 0.2696, 0.4886], ["Hf", 0.9893, 0.2796, 0.5317], ["O", 0.9127, 0.2878, 0.6623], ["Hf", 0.0433, 0.3538, 0.7113], ["O", 0.2458, 0.0177, 0.8739], ["O", 0.9785, 0.841, 0.8382], ["O", 0.5587, 0.1488, 0.8328], ["O", 0.8127, 0.6526, 0.5625], ["Hf", 0.7354, 0.8002, 0.7423], ["O", 0.2539, 0.7294, 0.6285], ["O", 0.8172, 0.9565, 0.7624], ["La", 0.5836, 0.4938, 0.8098], ["Hf", 0.9349, 0.4143, 0.9113], ["O", 0.8696, 0.8758, 0.4694], ["O", 0.9267, 0.7283, 0.7573], ["O", 0.1335, 0.9845, 0.7637], ["O", 0.3461, 0.4734, 0.7824], ["O", 0.6373, 0.1256, 0.9855], ["Hf", 0.9608, 0.074, 0.7682], ["O", 0.4201, 0.5484, 0.6623], ["O", 0.7618, 0.3945, 0.788], ["O", 0.2569, 0.7413, 0.8821], ["Hf", 0.1086, 0.1503, 0.8838], ["O", 0.0766, 0.3931, 0.78], ["O", 0.5525, 0.5151, 0.5033], ["O", 0.2031, 0.9274, 0.5807], ["O", 0.9955, 0.4739, 0.5031], ["La", 0.3171, 0.1575, 0.6078], ["O", 0.0477, 0.7661, 0.5454], ["O", 0.1211, 0.5093, 0.6789], ["Hf", 0.9266, 0.1045, 0.6434], ["O", 0.592, 0.4583, 0.7249], ["O", 0.7753, 0.9698, 0.9495], ["O", 0.9888, 0.9152, 0.6263], ["Hf", 0.5999, 0.1071, 0.675], ["O", 0.1311, 0.6295, 0.4648], ["O", 0.9729, 0.7905, 0.9486], ["O", 0.3018, 0.7629, 0.7742], ["O", 0.0585, 0.1626, 0.8194], ["La", 0.6916, 0.1468, 0.8975], ["Hf", 0.9177, 0.324, 0.8155], ["Hf", 0.9867, 0.5885, 0.5595], ["O", 0.6016, 0.9533, 0.7132], ["O", 0.1111, 0.6514, 0.8101], ["Hf", 0.2586, 0.7474, 0.5575], ["O", 0.8179, 0.1483, 0.8128], ["O", 0.2955, 0.3541, 0.6284], ["O", 0.8184, 0.4743, 0.9573], ["Hf", 0.9616, 0.6376, 0.6927], ["O", 0.1799, 0.5701, 0.5703], ["O", 0.8312, 0.2988, 0.8808], ["Hf", 0.6019, 0.638, 0.549], ["O", 0.9298, 0.4066, 0.5789], ["O", 0.2957, 0.9487, 0.9649], ["O", 0.4179, 0.159, 0.6878], ["O", 0.3072, 0.4611, 0.9589], ["O", 0.7278, 0.9606, 0.862], ["O", 0.8103, 0.7535, 0.6816], ["Hf", 0.2706, 0.0874, 0.7253], ["Hf", 0.2259, 0.3561, 0.8161], ["O", 0.6318, 0.6219, 0.9831], ["Hf", 0.904, 0.6748, 0.8251], ["Hf", 0.7575, 0.3752, 0.6109], ["Hf", 0.6719, 0.0555, 0.5692], ["O", 0.6561, 0.14, 0.4727], ["O", 0.0207, 0.0408, 0.498], ["Hf", 0.6233, 0.804, 0.8499], ["O", 0.6737, 0.7413, 0.4991], ["O", 0.321, 0.907, 0.6971], ["Hf", 0.3488, 0.8715, 0.9093], ["O", 0.4762, 0.9347, 0.8669], ["O", 0.166, 0.2654, 0.5081], ["O", 0.9794, 0.0597, 0.7022], ["O", 0.7245, 0.685, 0.7981], ["O", 0.5981, 0.879, 0.789], ["O", 0.012, 0.1394, 0.5806], ["O", 0.6416, 0.733, 0.6167], ["Hf", 0.8216, 0.7832, 0.6115], ["O", 0.2794, 0.8024, 0.4945], ["O", 0.3689, 0.3763, 0.4757], ["O", 0.1953, 0.2571, 0.7125], ["Hf", 0.0202, 0.9473, 0.5562], ["Hf", 0.2525, 0.5333, 0.6317], ["O", 0.3052, 0.242, 0.8704], ["Hf", 0.5992, 0.5969, 0.6626], ["Hf", 0.3833, 0.0893, 0.8327], ["O", 0.0149, 0.2806, 0.9493], ["Hf", 0.6705, 0.067, 0.786], ["O", 0.5285, 0.0826, 0.6108], ["O", 0.1426, 0.1226, 0.9852], ["O", 0.4758, 0.2521, 0.9492], ["La", 0.397, 0.3717, 0.7116], ["O", 0.5714, 0.7143, 0.7174], ["O", 0.9175, 0.2509, 0.7484], ["Hf", 0.1706, 0.8789, 0.652], ["O", 0.9675, 0.6579, 0.6254], ["O", 0.4307, 0.691, 0.5609], ["O", 0.6633, 0.2828, 0.6598], ["O", 0.0763, 0.3389, 0.869], ["Hf", 0.4469, 0.847, 0.7401], ["O", 0.5444, 0.0011, 0.5211], ["O", 0.1005, 0.7671, 0.7032], ["O", 0.7479, 0.2178, 0.5725], ["Hf", 0.297, 0.6409, 0.8301], ["O", 0.7541, 0.0405, 0.6396], ["O", 0.2849, 0.4811, 0.8641], ["O", 0.7608, 0.501, 0.6647]]}, "structure_after_r2scan": {"lattice_angstrom": [[10.88, 0.0, 0.0], [0.0, 10.88, 0.0], [0.0, 0.0, 29.892]], "sites_fractional": [["Si", 0.9688, 0.9759, 0.4515], ["Si", 0.2514, 0.2817, 0.4613], ["Si", 0.0258, 0.5226, 0.4521], ["Si", 0.2275, 0.7343, 0.45], ["Si", 0.5424, 0.0328, 0.4659], ["Si", 0.7529, 0.2328, 0.4492], ["Si", 0.4764, 0.47, 0.4581], ["Si", 0.755, 0.7762, 0.4566], ["Si", 0.1261, 0.3773, 0.4078], ["Si", 0.3722, 0.1257, 0.422], ["Si", 0.1188, 0.8755, 0.4078], ["Si", 0.3788, 0.6222, 0.4117], ["Si", 0.6247, 0.3741, 0.4115], ["Si", 0.8763, 0.1183, 0.4034], ["Si", 0.6204, 0.8852, 0.4116], ["Si", 0.8672, 0.6269, 0.4136], ["Si", 0.0024, 0.2506, 0.3628], ["Si", 0.2535, 0.004, 0.3675], ["Si", 0.9943, 0.7467, 0.3641], ["Si", 0.2534, 0.5027, 0.3634], ["Si", 0.4962, 0.2451, 0.3675], ["Si", 0.7454, 0.9964, 0.3617], ["Si", 0.5003, 0.7516, 0.3658], ["Si", 0.7483, 0.5004, 0.3655], ["Si", 0.125, 0.125, 0.3185], ["Si", 0.375, 0.375, 0.3185], ["Si", 0.125, 0.625, 0.3185], ["Si", 0.375, 0.875, 0.3185], ["Si", 0.625, 0.125, 0.3185], ["Si", 0.875, 0.375, 0.3185], ["Si", 0.625, 0.625, 0.3185], ["Si", 0.875, 0.875, 0.3185], ["Si", 0.0, 0.0, 0.273], ["Si", 0.25, 0.25, 0.273], ["Si", 0.0, 0.5, 0.273], ["Si", 0.25, 0.75, 0.273], ["Si", 0.5, 0.0, 0.273], ["Si", 0.75, 0.25, 0.273], ["Si", 0.5, 0.5, 0.273], ["Si", 0.75, 0.75, 0.273], ["Si", 0.125, 0.375, 0.2275], ["Si", 0.375, 0.125, 0.2275], ["Si", 0.125, 0.875, 0.2275], ["Si", 0.375, 0.625, 0.2275], ["Si", 0.625, 0.375, 0.2275], ["Si", 0.875, 0.125, 0.2275], ["Si", 0.625, 0.875, 0.2275], ["Si", 0.875, 0.625, 0.2275], ["Si", 0.0, 0.25, 0.182], ["Si", 0.25, 0.0, 0.182], ["Si", 0.0, 0.75, 0.182], ["Si", 0.25, 0.5, 0.182], ["Si", 0.5, 0.25, 0.182], ["Si", 0.75, 0.0, 0.182], ["Si", 0.5, 0.75, 0.182], ["Si", 0.75, 0.5, 0.182], ["Si", 0.125, 0.125, 0.1365], ["Si", 0.375, 0.375, 0.1365], ["Si", 0.125, 0.625, 0.1365], ["Si", 0.375, 0.875, 0.1365], ["Si", 0.625, 0.125, 0.1365], ["Si", 0.875, 0.375, 0.1365], ["Si", 0.625, 0.625, 0.1365], ["Si", 0.875, 0.875, 0.1365], ["Si", 0.9982, 0.9976, 0.0906], ["Si", 0.2525, 0.2522, 0.0913], ["Si", 0.9989, 0.4988, 0.0901], ["Si", 0.2529, 0.7503, 0.0904], ["Si", 0.5023, 0.9953, 0.0909], ["Si", 0.7528, 0.2501, 0.0888], ["Si", 0.4988, 0.4993, 0.0888], ["Si", 0.7513, 0.7517, 0.0902], ["Si", 0.1287, 0.3761, 0.0446], ["Si", 0.3797, 0.1255, 0.0474], ["Si", 0.1205, 0.8692, 0.0458], ["Si", 0.3783, 0.6311, 0.0422], ["Si", 0.6259, 0.3748, 0.042], ["Si", 0.8805, 0.1231, 0.0421], ["Si", 0.623, 0.8696, 0.0426], ["Si", 0.8786, 0.63, 0.0444], ["Si", 0.0379, 0.2227, 0.9993], ["Si", 0.2344, 0.0148, 0.0074], ["Si", 0.0227, 0.7281, 0.9951], ["Si", 0.2327, 0.5228, 0.0], ["Si", 0.5229, 0.221, 0.9991], ["Si", 0.7338, 0.0116, 1.0], ["Si", 0.5259, 0.7259, 0.9923], ["Si", 0.7368, 0.5241, 0.0003], ["Hf", 0.3846, 0.3708, 0.9079], ["Hf", 0.1004, 0.7955, 0.7728], ["O", 0.2988, 0.2027, 0.7851], ["O", 0.176, 0.0581, 0.6607], ["O", 0.7769, 0.726, 0.8786], ["O", 0.8117, 0.9235, 0.5668], ["O", 0.9573, 0.0458, 0.8995], ["O", 0.3887, 0.0002, 0.7729], ["O", 0.4801, 0.7737, 0.943], ["O", 0.6133, 0.4886, 0.5949], ["Hf", 0.7433, 0.357, 0.7187], ["Hf", 0.8784, 0.8804, 0.9005], ["O", 0.9076, 0.5018, 0.8528], ["O", 0.4738, 0.6702, 0.8384], ["O", 0.647, 0.1869, 0.737], ["O", 0.5339, 0.4036, 0.8759], ["O", 0.9008, 0.4799, 0.7245], ["O", 0.1221, 0.617, 0.9816], ["O", 0.8509, 0.2657, 0.4894], ["Hf", 0.9872, 0.2717, 0.5307], ["O", 0.903, 0.2783, 0.664], ["Hf", 0.0332, 0.3481, 0.7127], ["O", 0.2332, 0.012, 0.8761], ["O", 0.9698, 0.8354, 0.8375], ["O", 0.5452, 0.1407, 0.8333], ["O", 0.8054, 0.6437, 0.5634], ["Hf", 0.7251, 0.7948, 0.743], ["O", 0.244, 0.7221, 0.6298], ["O", 0.804, 0.9489, 0.7659], ["La", 0.5722, 0.4889, 0.8088], ["Hf", 0.9303, 0.4107, 0.9122], ["O", 0.867, 0.8744, 0.4699], ["O", 0.9159, 0.7207, 0.7582], ["O", 0.1224, 0.9805, 0.7652], ["O", 0.3353, 0.463, 0.7823], ["O", 0.6352, 0.1232, 0.9846], ["Hf", 0.9465, 0.0683, 0.7714], ["O", 0.411, 0.5409, 0.6619], ["O", 0.753, 0.3921, 0.7879], ["O", 0.2457, 0.7348, 0.8833], ["Hf", 0.0971, 0.1465, 0.8872], ["O", 0.0656, 0.3869, 0.7808], ["O", 0.5453, 0.5141, 0.503], ["O", 0.1946, 0.9225, 0.5826], ["O", 0.9929, 0.4689, 0.5029], ["La", 0.3047, 0.1471, 0.6095], ["O", 0.0371, 0.7606, 0.5467], ["O", 0.1141, 0.5028, 0.6805], ["Hf", 0.9215, 0.0949, 0.6459], ["O", 0.5824, 0.4531, 0.7246], ["O", 0.7691, 0.9624, 0.9501], ["O", 0.98, 0.9066, 0.6274], ["Hf", 0.5904, 0.1026, 0.6755], ["O", 0.1288, 0.6267, 0.4655], ["O", 0.9705, 0.7862, 0.9487], ["O", 0.2897, 0.7591, 0.7754], ["O", 0.0443, 0.1583, 0.8222], ["La", 0.6853, 0.1409, 0.8971], ["Hf", 0.9054, 0.3188, 0.8169], ["Hf", 0.9793, 0.5801, 0.5599], ["O", 0.5955, 0.9524, 0.716], ["O", 0.1007, 0.6444, 0.8112], ["Hf", 0.2507, 0.7432, 0.5587], ["O", 0.8003, 0.1444, 0.8138], ["O", 0.2832, 0.3474, 0.6291], ["O", 0.8167, 0.4717, 0.9581], ["Hf", 0.9547, 0.6322, 0.6938], ["O", 0.1723, 0.5644, 0.5709], ["O", 0.8246, 0.2946, 0.8824], ["Hf", 0.5953, 0.635, 0.5486], ["O", 0.9209, 0.3974, 0.5785], ["O", 0.2974, 0.9452, 0.9662], ["O", 0.4069, 0.1519, 0.689], ["O", 0.3037, 0.4594, 0.9585], ["O", 0.7158, 0.9517, 0.8633], ["O", 0.8027, 0.7469, 0.6824], ["Hf", 0.2588, 0.0813, 0.7272], ["Hf", 0.2138, 0.3484, 0.8172], ["O", 0.6314, 0.6207, 0.982], ["Hf", 0.8928, 0.6683, 0.826], ["Hf", 0.747, 0.369, 0.61], ["Hf", 0.6615, 0.049, 0.57], ["O", 0.6502, 0.1394, 0.4702], ["O", 0.015, 0.0391, 0.4991], ["Hf", 0.6114, 0.7967, 0.8517], ["O", 0.672, 0.7381, 0.4993], ["O", 0.3137, 0.9025, 0.6972], ["Hf", 0.339, 0.8648, 0.9103], ["O", 0.4626, 0.9272, 0.8667], ["O", 0.1634, 0.2604, 0.5065], ["O", 0.9601, 0.0474, 0.7055], ["O", 0.7135, 0.6804, 0.7992], ["O", 0.5849, 0.8697, 0.7903], ["O", 0.0031, 0.1341, 0.5814], ["O", 0.6351, 0.7278, 0.6171], ["Hf", 0.8156, 0.7746, 0.6123], ["O", 0.2715, 0.7993, 0.496], ["O", 0.3644, 0.3766, 0.4744], ["O", 0.1844, 0.2503, 0.7132], ["Hf", 0.0106, 0.9425, 0.5569], ["Hf", 0.2427, 0.527, 0.6322], ["O", 0.2969, 0.2361, 0.8714], ["Hf", 0.5898, 0.5907, 0.6622], ["Hf", 0.3701, 0.0817, 0.8343], ["O", 0.0115, 0.2715, 0.948], ["Hf", 0.654, 0.0592, 0.7857], ["O", 0.5168, 0.0731, 0.6116], ["O", 0.141, 0.1179, 0.984], ["O", 0.4737, 0.2483, 0.9485], ["La", 0.3854, 0.3656, 0.7116], ["O", 0.5618, 0.7112, 0.7169], ["O", 0.9075, 0.244, 0.7499], ["Hf", 0.1612, 0.8706, 0.6539], ["O", 0.9609, 0.6491, 0.6265], ["O", 0.424, 0.6902, 0.5617], ["O", 0.6516, 0.2776, 0.6596], ["O", 0.0693, 0.3354, 0.8695], ["Hf", 0.4351, 0.8405, 0.7417], ["O", 0.5418, 0.9988, 0.5197], ["O", 0.0921, 0.7621, 0.7053], ["O", 0.7257, 0.2144, 0.5714], ["Hf", 0.2849, 0.6348, 0.8316], ["O", 0.746, 0.0401, 0.6405], ["O", 0.2752, 0.4747, 0.8645], ["O", 0.7501, 0.494, 0.6641]]}, "definitions": "The barrier for holes is the channel's valence edge less the insulator's, and that for electrons is the insulator's conduction edge less the channel's. By our own rule, the glass's valence edge passes over one filled level for every 20 anions, which in oxides usually puts it 0.2 to 0.7 eV under the highest, and with nitrogen can put it further. Its conduction edge passes over up to as many empty levels that are spread over fewer than ten atoms.", "run_times": ["r²SCAN and HSE06 on the channel's crystal in our DFT code (8 atoms): 26 s on 16 vCPUs (Intel Xeon).", "melt, quench and vibrations of the glass with PET-MAD, 6 runs (106 atoms): 1,339 to 1,938 s each on 4 vCPUs (AMD EPYC).", "r²SCAN relaxation of the glass in our DFT code, 6 runs (106 atoms): 173 to 441 s each on 16 vCPUs (AMD EPYC, Intel Xeon).", "levels of the glass in our DFT code, once with HSE06 and twice with dielectric-dependent PBE0, 6 runs (106 atoms): 516 to 2,639 s each on 16 vCPUs (AMD EPYC, Intel Xeon).", "melt and quench of the insulator on the channel with PET-MAD, 10 runs (213 atoms): 608 to 1,658 s each on 16 vCPUs (AMD EPYC, Intel Xeon).", "r²SCAN relaxation of the stack in our DFT code, 10 runs (213 atoms): 136 to 218 s each on 16 vCPUs (AMD EPYC)."]}